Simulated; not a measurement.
{"material": "amorphous SiO₂/largely crystalline HfO₂ with an oxide layer of 75% Nb and 25% Ga", "family": "dipole layers between amorphous silica and largely crystalline hafnia", "design": {"dopant": "Ga", "codopant": "Nb", "share": 75}, "added_cations_1e14_per_cm2": {"Ga": 1.81, "Nb": 5.44}, "method": "Learned potentials made this structure. NEP89 quenched the two films, and PET-MAD relaxed them, and then, with every mass set to 25 u, melted the middle of the stack at 5000 K, held it at 3200 K for 4.5 ps, cooled it to 1400 K in 9 ps and then to 100 K, and relaxed it. r²SCAN at 500 eV (PAW, Γ point, dipole correction) then relaxed it for up to 12 steps, towards 0.12 eV/Å. Atoms tagged 0 stayed where the potentials put them, and those tagged 2 moved as one body. The undoped stacks' and crystalline oxides' values were calculated beforehand in the DFT code, with the same PAW files. A threshold shift is the vacuum step of a blank, which is the same stack with a layer of HfO₂, less this stack's.", "check_against_measurements": "This method missed its check: for six elements, differences between mean shifts were 0.32 V off, where 0.25 was allowed and predicting no change gives 0.44. That supports a large change's direction, and not its size. The other quantities are unchecked. No measured shift was compared for Ga. No measured shift was compared for Nb.", "limits": "There is no silicon channel, gate metal or fixed charge, and the layer was put at the interface by hand. The potentials have no explicit long-range electrostatics. PET-MAD's energies favour large dipoles more than r²SCAN's do, so it probably exaggerates differences between layers. The slab's free faces can set its gap. The melt's height is fixed by an assumed volume for each oxide, which the added thickness mostly repeats.", "note": "This is one small glass. Its step scatters from glass to glass by 0.6 to 1.2 V, depending on the layer, so only the mean of many is a prediction. A state's shares are as the DFT code divides it among the atoms, and another division would give other shares.", "zero_of_the_shifts": "The blank only adds HfO₂ to HfO₂, which should shift nothing, yet its vacuum step lies 0.26 ± 0.05 V from that of the stack with no layer, for an unknown cause. So the zero of these shifts is unsure by about that much, and those from the blank were mostly more negative than the measured ones. This layer's mean shift is negative from the blank and positive from the stack with no layer, so the calculation doesn't show which way it moves a threshold.", "threshold_shift_of_all_cells_V": {"mean": -0.053, "standard_error": 0.064, "cells": 125, "mean_from_the_stack_with_no_layer": 0.201}, "r2SCAN": {"vacuum_step_hafnia_less_silica_eV": -0.879, "slab_gap_eV": 2.539, "highest_filled_state_shares": {"Si": 0.0, "O": 0.95, "Hf": 0.05, "Nb": 0.0, "Ga": 0.0}, "lowest_empty_state_shares": {"Si": 0.01, "O": 0.33, "Hf": 0.03, "Nb": 0.62, "Ga": 0.01}, "threshold_shift_V": -1.143, "largest_force_left_eV_per_angstrom": 0.105, "dopants": {"Ga": {"effective_coordination_number": 4.14, "oxygen_bond_angstrom": 1.85, "share_of_its_oxygens_on_Si": 0.38, "share_of_its_oxygens_on_Hf": 0.5}, "Nb": {"effective_coordination_number": 4.52, "oxygen_bond_angstrom": 1.9, "share_of_its_oxygens_on_Si": 0.35, "share_of_its_oxygens_on_Hf": 0.54}}, "Si_O_Si_bridges": 42, "oxygens_on_one_Si": 12, "O_O_bonds": 0}, "structure_from_the_learned_potentials": {"cell_angstrom": [10.5, 10.5, 30.0], "elements": "Si O Si O Si O Si Si O O O Si O Si O O O Si O O O O Si O Si O O O O Si O O O O O O Si Si Si Si Si O O O O O Si O O O O O O O O O Si O O O Si Si O O O Si O Si O O Si Si O O Hf Hf O O Hf O Hf O O O O Hf Hf O Hf O Hf O O Hf O O O O O Hf O Hf O O O O Hf O O O O Hf O O Hf O O Hf Hf O O Hf O Hf Hf O Hf O O O Hf O O O Hf O O O O O O Hf Hf O O O O O Nb Nb Nb O O O Nb Nb O O O Ga O O Ga O Nb O O O O O", "tags": "01010000111111011111110110011001001011101000011110000010000101001101001012122112212112211222111221112121111122121111221112221212122122122212122211111111111111111111111111", "positions_angstrom": [[3.743, 9.258, 7.569], [7.158, 2.457, 12.806], [0.996, 9.025, 6.728], [3.638, 1.211, 10.766], [5.669, 6.847, 7.735], [3.729, 0.395, 7.783], [1.188, 6.043, 6.408], [9.689, 3.949, 6.177], [6.46, 9.929, 12.086], [1.405, 7.895, 13.277], [9.069, 4.153, 12.781], [8.709, 1.287, 9.627], [1.068, 7.702, 10.533], [1.632, 4.393, 11.134], [6.398, 7.084, 9.16], [9.973, 6.509, 12.232], [2.41, 1.284, 15.581], [8.622, 5.694, 12.57], [0.325, 4.574, 10.192], [8.72, 0.031, 10.614], [7.961, 6.314, 13.904], [5.156, 3.815, 14.054], [3.985, 4.706, 6.53], [9.558, 1.514, 12.985], [5.572, 2.723, 12.979], [5.349, 4.508, 5.604], [6.988, 3.467, 7.438], [8.814, 2.563, 10.646], [5.078, 3.18, 11.498], [10.188, 5.199, 8.843], [9.614, 4.097, 7.804], [2.082, 1.06, 12.923], [8.946, 6.193, 9.127], [3.477, 3.138, 6.768], [2.046, 5.794, 11.818], [4.702, 2.614, 8.85], [6.882, 7.057, 14.867], [7.954, 9.506, 11.592], [4.077, 2.693, 10.339], [4.295, 1.884, 7.465], [8.65, 2.682, 12.268], [2.595, 9.152, 6.42], [4.532, 5.652, 7.78], [8.241, 4.316, 5.472], [0.747, 9.041, 8.338], [2.803, 3.701, 10.284], [0.982, 7.013, 11.987], [8.053, 8.144, 10.775], [8.838, 9.44, 12.958], [8.18, 1.117, 6.433], [0.695, 7.567, 6.061], [9.844, 1.242, 8.443], [0.072, 10.287, 6.24], [0.232, 5.026, 5.591], [1.698, 10.118, 10.646], [2.716, 5.594, 6.005], [6.854, 4.629, 6.286], [5.634, 1.477, 6.653], [7.288, 1.22, 8.844], [5.068, 1.248, 13.55], [9.772, 1.103, 6.791], [9.273, 0.176, 13.901], [5.046, 8.304, 7.233], [3.22, 8.6, 8.962], [7.579, 5.724, 11.305], [7.725, 6.757, 10.046], [6.85, 6.189, 6.796], [1.715, 8.86, 9.621], [0.929, 5.877, 8.019], [10.278, 2.436, 5.993], [2.747, 0.255, 11.693], [7.044, 1.832, 7.348], [7.363, 8.812, 19.099], [3.112, 3.054, 22.516], [5.583, 1.45, 19.177], [1.864, 6.546, 24.102], [5.967, 4.8, 24.526], [6.817, 5.896, 18.503], [3.235, 10.046, 20.367], [0.717, 4.797, 24.528], [1.864, 3.048, 24.102], [4.416, 1.268, 20.849], [8.362, 3.048, 22.516], [7.139, 1.026, 20.357], [4.004, 2.964, 18.948], [9.776, 8.296, 22.998], [7.114, 3.048, 24.103], [5.554, 10.212, 15.587], [2.736, 3.172, 20.519], [0.72, 8.297, 24.522], [4.526, 8.3, 22.998], [5.641, 10.05, 22.712], [4.233, 4.802, 20.767], [2.945, 2.832, 17.097], [9.457, 6.968, 18.486], [0.719, 1.299, 24.525], [8.361, 6.551, 22.515], [9.631, 1.286, 20.761], [9.934, 4.77, 17.111], [3.74, 10.364, 16.708], [3.16, 4.802, 24.474], [5.091, 4.872, 18.821], [0.39, 6.545, 22.712], [4.22, 4.438, 16.995], [3.504, 9.157, 14.971], [1.402, 6.426, 18.837], [8.622, 9.88, 20.346], [1.95, 8.665, 19.686], [0.392, 3.049, 22.712], [3.11, 10.048, 22.514], [2.266, 0.958, 17.973], [9.777, 4.796, 22.999], [1.62, 4.809, 20.633], [7.114, 0.803, 17.71], [0.419, 1.348, 19.051], [1.831, 1.31, 20.513], [8.411, 1.302, 24.474], [1.863, 10.047, 24.099], [0.659, 8.158, 18.186], [1.431, 3.333, 18.518], [4.106, 6.557, 18.847], [9.777, 1.299, 22.998], [5.968, 1.298, 24.527], [7.112, 6.549, 24.101], [8.193, 2.877, 20.423], [3.161, 8.298, 24.472], [2.891, 6.709, 20.334], [3.16, 1.3, 24.467], [7.657, 7.804, 16.14], [8.408, 4.8, 24.471], [4.526, 4.8, 22.999], [9.392, 4.577, 20.708], [8.412, 8.299, 24.474], [8.36, 10.05, 22.517], [0.112, 4.913, 19.154], [5.64, 3.049, 22.714], [3.111, 6.549, 22.515], [5.969, 8.301, 24.525], [0.705, 7.311, 16.237], [0.388, 10.048, 22.712], [6.521, 3.343, 19.394], [4.528, 1.298, 22.996], [7.114, 10.049, 24.103], [5.64, 6.551, 22.711], [5.897, 6.058, 15.591], [10.492, 2.905, 15.024], [7.613, 3.02, 16.115], [2.616, 3.672, 15.108], [7.717, 7.384, 18.005], [2.064, 7.793, 15.062], [1.578, 2.56, 14.047], [8.055, 0.551, 14.946], [10.135, 9.951, 18.795], [6.048, 8.148, 13.973], [9.406, 3.12, 16.619], [6.668, 1.232, 16.058], [9.644, 8.406, 20.951], [4.477, 10.183, 18.638], [4.783, 1.733, 16.88], [4.447, 5.026, 15.224], [1.294, 3.511, 12.467], [0.083, 10.214, 14.694], [0.919, 0.289, 16.171], [9.381, 2.879, 18.726], [5.163, 9.775, 13.537], [3.129, 6.344, 14.996], [1.876, 9.29, 16.806], [10.258, 1.382, 17.032], [3.725, 9.592, 12.33], [4.138, 8.334, 20.934]]}, "structure_after_r2SCAN": {"cell_angstrom": [10.5, 10.5, 30.0], "elements": "Si O Si O Si O Si Si O O O Si O Si O O O Si O O O O Si O Si O O O O Si O O O O O O Si Si Si Si Si O O O O O Si O O O O O O O O O Si O O O Si Si O O O Si O Si O O Si Si O O Hf Hf O O Hf O Hf O O O O Hf Hf O Hf O Hf O O Hf O O O O O Hf O Hf O O O O Hf O O O O Hf O O Hf O O Hf Hf O O Hf O Hf Hf O Hf O O O Hf O O O Hf O O O O O O Hf Hf O O O O O Nb Nb Nb O O O Nb Nb O O O Ga O O Ga O Nb O O O O O", "tags": "01010000111111011111110110011001001011101000011110000010000101001101001012122112212112211222111221112121111122121111221112221212122122122212122211111111111111111111111111", "positions_angstrom": [[3.743, 9.258, 7.569], [7.245, 2.321, 12.735], [0.996, 9.025, 6.728], [3.681, 1.127, 10.674], [5.669, 6.847, 7.735], [3.729, 0.395, 7.783], [1.188, 6.043, 6.408], [9.689, 3.949, 6.177], [6.581, 9.95, 12.038], [1.477, 7.839, 13.171], [9.132, 4.061, 12.75], [8.716, 1.25, 9.608], [1.076, 7.618, 10.463], [1.653, 4.328, 11.082], [6.398, 7.084, 9.16], [10.02, 6.416, 12.178], [2.6, 1.181, 15.432], [8.674, 5.595, 12.522], [0.335, 4.53, 10.163], [8.785, -0.047, 10.528], [8.035, 6.192, 13.866], [5.39, 3.767, 14.02], [3.985, 4.706, 6.53], [9.682, 1.422, 12.882], [5.676, 2.635, 12.95], [5.349, 4.508, 5.604], [6.988, 3.467, 7.438], [8.86, 2.519, 10.61], [5.083, 3.098, 11.508], [10.188, 5.199, 8.843], [9.614, 4.097, 7.804], [2.2, 0.975, 12.851], [8.946, 6.193, 9.127], [3.477, 3.138, 6.768], [2.09, 5.725, 11.753], [4.702, 2.614, 8.85], [6.986, 7.01, 14.79], [8.047, 9.458, 11.549], [4.091, 2.634, 10.334], [4.295, 1.884, 7.465], [8.74, 2.591, 12.229], [2.595, 9.152, 6.42], [4.532, 5.652, 7.78], [8.241, 4.316, 5.472], [0.747, 9.041, 8.338], [2.824, 3.639, 10.239], [1.017, 6.933, 11.918], [8.067, 8.07, 10.793], [8.981, 9.353, 12.87], [8.18, 1.117, 6.433], [0.695, 7.567, 6.061], [9.844, 1.242, 8.443], [0.072, 10.287, 6.24], [0.232, 5.026, 5.591], [1.702, 10.041, 10.662], [2.716, 5.594, 6.005], [6.854, 4.629, 6.286], [5.634, 1.477, 6.653], [7.288, 1.22, 8.844], [5.161, 1.179, 13.542], [9.772, 1.103, 6.791], [9.46, 0.076, 13.802], [5.046, 8.304, 7.233], [3.22, 8.6, 8.962], [7.602, 5.637, 11.278], [7.714, 6.708, 10.048], [6.85, 6.189, 6.796], [1.714, 8.816, 9.609], [0.929, 5.877, 8.019], [10.278, 2.436, 5.993], [2.836, 0.156, 11.628], [7.044, 1.832, 7.348], [7.583, 8.652, 18.991], [3.389, 2.865, 22.348], [5.832, 1.289, 19.037], [2.141, 6.357, 23.935], [6.244, 4.611, 24.359], [7.044, 5.731, 18.377], [3.496, 9.865, 20.215], [0.994, 4.608, 24.361], [2.141, 2.859, 23.935], [4.682, 1.086, 20.694], [8.639, 2.858, 22.349], [7.397, 0.859, 20.198], [4.242, 2.783, 18.787], [10.052, 8.107, 22.831], [7.391, 2.86, 23.935], [5.756, 10.062, 15.455], [2.993, 3.004, 20.37], [0.996, 8.108, 24.355], [4.803, 8.111, 22.83], [5.918, 9.861, 22.545], [4.507, 4.602, 20.613], [3.158, 2.694, 16.951], [9.655, 6.83, 18.306], [0.996, 1.11, 24.358], [8.638, 6.362, 22.348], [9.891, 1.113, 20.611], [10.15, 4.603, 16.993], [3.946, 10.219, 16.577], [3.437, 4.613, 24.307], [5.332, 4.693, 18.678], [0.667, 6.356, 22.545], [4.422, 4.296, 16.865], [3.673, 9.048, 14.818], [1.608, 6.292, 18.708], [8.881, 9.7, 20.198], [2.21, 8.519, 19.512], [0.669, 2.86, 22.544], [3.387, 9.859, 22.347], [2.488, 0.805, 17.796], [10.054, 4.607, 22.832], [1.886, 4.648, 20.479], [7.319, 0.665, 17.549], [0.66, 1.194, 18.906], [2.096, 1.136, 20.341], [8.688, 1.113, 24.306], [2.14, 9.858, 23.932], [0.849, 8.017, 18.062], [1.661, 3.166, 18.392], [4.324, 6.363, 18.689], [10.054, 1.11, 22.831], [6.245, 1.109, 24.36], [7.389, 6.36, 23.934], [8.439, 2.698, 20.281], [3.438, 8.11, 24.305], [3.129, 6.555, 20.174], [3.437, 1.111, 24.3], [7.822, 7.735, 16.027], [8.685, 4.611, 24.303], [4.803, 4.611, 22.832], [9.652, 4.393, 20.56], [8.688, 8.11, 24.307], [8.637, 9.861, 22.349], [0.364, 4.757, 19.02], [5.917, 2.86, 22.546], [3.388, 6.36, 22.348], [6.246, 8.112, 24.358], [0.85, 7.201, 16.107], [0.665, 9.858, 22.545], [6.767, 3.168, 19.248], [4.805, 1.11, 22.829], [7.391, 9.86, 23.936], [5.917, 6.362, 22.544], [5.944, 6.097, 15.552], [10.645, 2.768, 14.92], [7.774, 2.911, 16.019], [2.808, 3.582, 14.979], [7.908, 7.24, 17.874], [2.188, 7.708, 14.928], [1.728, 2.474, 13.96], [8.272, 0.454, 14.863], [10.358, 9.811, 18.626], [6.202, 8.067, 13.817], [9.575, 2.969, 16.524], [6.84, 1.125, 15.914], [9.929, 8.228, 20.76], [4.71, 10.035, 18.475], [4.974, 1.596, 16.707], [4.582, 4.969, 15.129], [1.351, 3.422, 12.395], [0.288, 10.106, 14.557], [1.139, 0.167, 16.034], [9.6, 2.698, 18.588], [5.276, 9.687, 13.45], [3.232, 6.247, 14.851], [2.076, 9.145, 16.652], [10.482, 1.251, 16.899], [3.849, 9.511, 12.211], [4.4, 8.153, 20.762]]}, "run_times": ["melt and quench of 2 cells with the learned potential PET-MAD, 64 runs (170 atoms): 2,083 to 6,668 s each on 4 vCPUs (AMD EPYC, Intel Xeon).", "r²SCAN relaxation, 128 runs (170 atoms): 102 to 1,479 s each on 16 vCPUs (AMD EPYC, Intel Xeon).", "HSE06 single point, 4 runs (170 atoms): 487 to 857 s each on 16 vCPUs (AMD EPYC, Intel Xeon)."]}